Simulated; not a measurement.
{"material": "amorphous Zr₄₅Ta₃₇Ti₁₈ oxide", "family": "amorphous high-κ oxides", "design": {"base": "Zr", "second": "Ta", "second_percent": 37, "third": "Ti", "third_percent": 18, "fourth": null, "fourth_percent": 0, "nitrogen": 0}, "nominal_atomic_percent": {"O": 68.6, "Ta": 11.62, "Ti": 5.65, "Zr": 14.13}, "method": "One cell of this glass, which learned potentials quenched from the melt and DFT then relaxed. One cell's values scatter about the glass's. Springs kept the hot anions from pairing. So fast a quench leaves more disorder than a real glass has, and the composition may really crystallise or unmix. VASP then calculated the cells in r²SCAN+rVV10 at one k-point, without spin. A cell counts as relaxed if no force is over 0.15 eV/Å. A learned potential proposes how the ions follow a strain or a field, and directions in which it slides are pinned. That can leave one cell's modulus a fifth too high. The moduli are Voigt's averages, an upper bound. Neighbours are counted within 1.32 times the cation's usual distance to its three nearest anions, and their means are over the cations. The mean bond length averages each kind of bond's median. The formation energy is from the elements' crystals and molecules, whose runs had their own cutoff and k-meshes, with no correction. The electrons' responses are plain r²SCAN's. The spectrum is of independent electrons on a finer mesh, with the empty bands raised by HSE06's shift. Tauc's line is fitted where α is 30,000 to 200,000 per cm, and no gap is given where it ends well below the cells' lowest transitions. The index is at 633 nm, from ε∞ in a finite field, with that spectrum's dispersion.", "check_against_measurements": {"summary": "Against measurements on dense films and bulk glasses of oxides and oxynitrides, this method's mean error, and its root-mean-square error in a change, were: density 1% low and 5% (45 cases); Young's modulus 18% low and 21% (29 cases); index 1% high and 3% (34 cases); dielectric constant κ 3% low and 37% (76 cases); Tauc gap 13% low and 23% (31 cases, and 1 with no value). Over amorphous materials of all sorts, they were 1% high and 2% for 50 bond lengths, and 1% high and 13% for 53 coordination numbers. No formation energy or thermal conductivity was compared.", "properties": {"density": {"bar": "met", "least_change_taken_as_resolved": "12%"}, "Young's modulus": {"bar": "missed, with an error in a change of 21% (23% among films), against a bar of 11% and 64% for predicting no change", "least_change_taken_as_resolved": "26%"}, "refractive index": {"bar": "missed, with an error in a change of 4.1% among films, against a bar of 3.5% and 19% for predicting no change", "least_change_taken_as_resolved": "7%"}, "dielectric constant κ": {"bar": "missed, with an error in a change of 37% (45% among films), against a bar of 15% and 90% for predicting no change", "least_change_taken_as_resolved": "57%"}, "Tauc gap": {"bar": "missed, with an error in a change of 23%, against a bar of 9% and 39% for predicting no change", "least_change_taken_as_resolved": "26%"}, "mean bond length": {"bar": "missed, with an error in a change of 2.7% among films, against a bar of 2% and 22% for predicting no change", "least_change_taken_as_resolved": "4%"}, "mean coordination number": {"bar": "missed, with an error in a change of 13% (15% among films), against a bar of 10% and 69% for predicting no change", "least_change_taken_as_resolved": "17%"}}}, "known_limit": "In the comparison with measurements, five of nine films with much La or Zr had a calculated κ of 1.6 to 1.8 times the measured one, though two of LaLuO₃ had a third too little. So a rise in κ that comes from adding either may not be real.", "atoms_in_the_cell": {"O": 70, "Ta": 12, "Ti": 6, "Zr": 14}, "density_g_per_cm3": 5.971, "youngs_modulus_gpa": 89.453, "mean_coordination": 5.875, "mean_bond_length_angstrom": 2.03, "formation_energy_ev_per_atom": -3.331, "static_dielectric_constant": 20.72, "refractive_index": 2.145, "tauc_gap_ev": 4.577, "bulk_modulus_gpa": 86.89, "shear_modulus_gpa": 33.669, "electronic_dielectric_constant": 4.42, "hse06_gap_between_levels_at_gamma_ev": 4.534, "failures": [], "structure_from_the_learned_potential": {"cubic_cell_side_angstrom": 11.086, "positions_angstrom": {"O": [[4.568, 7.414, 10.803], [8.798, 9.533, 8.228], [5.092, 4.616, 2.614], [9.937, 8.051, 5.75], [1.476, 9.253, 2.931], [7.586, 3.496, 10.119], [9.986, 2.626, 0.923], [0.479, 3.882, 8.911], [2.595, 4.528, 4.729], [2.422, 0.704, 4.114], [9.749, 6.783, 2.817], [4.045, 9.775, 5.177], [3.844, 0.434, 10.089], [0.431, 2.196, 3.663], [6.879, 6.554, 2.81], [2.677, 2.987, 2.641], [1.714, 5.772, 7.002], [0.721, 9.234, 8.313], [10.322, 5.204, 6.037], [7.978, 7.621, 10.345], [8.086, 5.644, 5.05], [5.885, 0.846, 6.121], [8.775, 2.99, 4.829], [7.906, 4.024, 2.627], [10.156, 9.523, 10.577], [8.971, 0.962, 3.48], [3.403, 9.807, 7.869], [10.459, 7.034, 9.066], [2.014, 6.806, 9.663], [9.669, 2.642, 7.08], [7.432, 1.271, 8.535], [9.806, 1.871, 9.515], [1.003, 2.641, 6.147], [6.744, 5.665, 0.532], [4.391, 4.309, 6.792], [3.837, 2.165, 5.486], [2.072, 9.381, 10.578], [5.021, 8.154, 2.487], [9.142, 5.334, 0.26], [0.642, 4.79, 1.885], [0.026, 0.437, 6.943], [5.724, 5.682, 9.077], [3.198, 7.549, 5.332], [6.058, 8.961, 6.83], [2.13, 2.601, 0.063], [8.264, 0.079, 10.904], [4.099, 10.361, 2.745], [3.873, 5.045, 0.324], [5.174, 6.021, 5.053], [6.251, 3.34, 4.744], [5.71, 10.782, 0.658], [6.483, 11.01, 3.557], [8.728, 11.002, 6.138], [0.465, 0.587, 1.553], [7.276, 2.036, 1.167], [6.589, 10.177, 9.33], [7.155, 3.474, 7.125], [3.271, 4.27, 9.087], [2.722, 6.872, 2.349], [10.953, 10.618, 4.609], [4.894, 2.515, 0.054], [3.985, 6.956, 7.686], [0.731, 0.488, 9.712], [2.436, 1.596, 8.378], [0.678, 6.654, 4.219], [0.276, 7.493, 0.75], [8.882, 4.86, 8.223], [5.093, 1.954, 2.828], [5.073, 2.221, 8.51], [7.566, 8.885, 1.562]], "Ta": [[3.862, 6.073, 9.685], [6.429, 5.162, 4.07], [0.828, 6.563, 2.316], [3.442, 2.561, 9.752], [2.109, 2.669, 4.691], [5.422, 2.743, 6.728], [2.423, 10.669, 9.301], [3.282, 5.688, 6.048], [8.405, 3.652, 0.847], [0.62, 8.108, 10.014], [6.0, 9.828, 2.156], [4.253, 8.617, 6.746]], "Ti": [[0.956, 10.954, 3.267], [8.494, 2.752, 8.574], [8.197, 9.445, 9.996], [4.298, 3.158, 1.775], [10.003, 6.609, 4.752], [8.697, 4.213, 6.146]], "Zr": [[4.991, 6.364, 1.4], [0.407, 2.012, 8.19], [10.262, 0.435, 11.025], [7.549, 5.702, 9.65], [6.371, 1.043, 10.447], [10.021, 1.36, 5.219], [7.145, 10.669, 7.313], [8.277, 6.963, 1.398], [0.867, 2.776, 1.638], [10.354, 9.694, 6.896], [3.265, 8.608, 3.482], [4.545, 0.512, 4.371], [7.386, 2.012, 3.312], [11.063, 5.47, 7.994]]}}, "structure_relaxed_by_dft": {"cubic_cell_side_angstrom": 11.053, "positions_angstrom": {"O": [[4.559, 7.411, 10.756], [8.784, 9.541, 8.204], [5.066, 4.6, 2.605], [9.916, 8.004, 5.777], [1.452, 9.168, 2.939], [7.587, 3.512, 10.061], [9.969, 2.621, 0.907], [0.444, 3.868, 8.932], [2.579, 4.53, 4.666], [2.372, 0.661, 4.173], [9.742, 6.763, 2.823], [4.117, 9.708, 5.143], [3.903, 0.434, 10.043], [0.405, 2.21, 3.72], [6.858, 6.537, 2.79], [2.676, 2.911, 2.653], [1.69, 5.732, 6.978], [0.773, 9.27, 8.295], [10.299, 5.159, 5.995], [7.964, 7.607, 10.322], [8.044, 5.624, 5.053], [5.866, 0.845, 6.108], [8.683, 2.935, 4.818], [7.877, 4.023, 2.617], [10.134, 9.494, 10.548], [8.939, 0.945, 3.398], [3.459, 9.789, 7.854], [10.423, 7.063, 8.989], [2.009, 6.812, 9.604], [9.645, 2.632, 7.045], [7.388, 1.25, 8.491], [9.748, 1.82, 9.473], [1.103, 2.741, 6.251], [6.73, 5.652, 0.511], [4.378, 4.31, 6.731], [3.83, 2.155, 5.471], [2.074, 9.367, 10.576], [5.013, 8.118, 2.501], [9.127, 5.332, 0.245], [0.66, 4.774, 1.913], [0.051, 0.463, 6.87], [5.715, 5.677, 9.026], [3.104, 7.561, 5.354], [6.092, 8.88, 6.804], [2.127, 2.604, 0.076], [8.219, 0.074, 10.847], [4.07, 10.335, 2.728], [3.843, 5.041, 0.298], [5.133, 6.092, 5.023], [6.203, 3.362, 4.745], [5.705, 10.733, 0.672], [6.472, 10.966, 3.58], [8.697, 10.947, 6.091], [0.467, 0.588, 1.587], [7.244, 2.048, 1.138], [6.539, 10.113, 9.283], [7.136, 3.463, 7.115], [3.243, 4.274, 9.023], [2.737, 6.83, 2.352], [10.88, 10.526, 4.591], [4.876, 2.519, 0.066], [3.969, 6.911, 7.65], [0.744, 0.505, 9.722], [2.44, 1.576, 8.376], [0.7, 6.634, 4.241], [0.271, 7.453, 0.733], [8.866, 4.853, 8.152], [5.101, 1.941, 2.84], [5.058, 2.26, 8.5], [7.57, 8.874, 1.589]], "Ta": [[3.847, 6.064, 9.621], [6.385, 5.179, 4.063], [0.828, 6.555, 2.321], [3.436, 2.575, 9.719], [2.085, 2.674, 4.724], [5.405, 2.734, 6.697], [2.439, 10.64, 9.279], [3.248, 5.682, 6.011], [8.383, 3.646, 0.833], [0.616, 8.111, 9.981], [5.992, 9.788, 2.178], [4.269, 8.577, 6.726]], "Ti": [[0.944, 10.871, 3.271], [8.452, 2.725, 8.531], [8.166, 9.423, 9.955], [4.284, 3.135, 1.783], [10.001, 6.587, 4.75], [8.661, 4.198, 6.125]], "Zr": [[4.959, 6.352, 1.371], [0.398, 2.005, 8.182], [10.224, 0.436, 11.009], [7.544, 5.701, 9.593], [6.295, 1.009, 10.395], [9.943, 1.322, 5.167], [7.108, 10.607, 7.279], [8.266, 6.952, 1.39], [0.872, 2.762, 1.651], [10.352, 9.678, 6.865], [3.268, 8.562, 3.484], [4.513, 0.504, 4.364], [7.347, 2.019, 3.287], [11.021, 5.449, 7.974]]}}, "run_times": ["melt and quench on the learned potential PET-MAD-S 1.6 (with VASP's single points, to correct its pressure), 6 runs (102 atoms): 5,023 to 6,308 s each on 4 vCPUs (Intel Xeon).", "r²SCAN+rVV10 relaxation in VASP, 6 runs (102 atoms): 564 to 2,060 s each on 16 vCPUs (AMD EPYC).", "r²SCAN response to a field in VASP, 4 runs (102 atoms): 2,220 to 3,592 s each on 16 vCPUs (AMD EPYC).", "r²SCAN+rVV10 force constants in VASP, 4 runs (102 atoms): 795 to 1,128 s each on 16 vCPUs (AMD EPYC).", "r²SCAN+rVV10 elastic constants in VASP, 6 runs (102 atoms): 993 to 1,865 s each on 16 vCPUs (AMD EPYC).", "HSE06 levels in VASP, 4 runs (102 atoms): 185 to 351 s each on 16 vCPUs (AMD EPYC, Intel Xeon).", "r²SCAN optical spectrum in VASP, 4 runs (102 atoms): 803 to 1,073 s each on 16 vCPUs (AMD EPYC, Intel Xeon)."]}